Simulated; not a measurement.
{"formula": "Sr2MnFeO6", "space_group": "Fm-3m", "property": "magnetic ground state among collinear orders", "method": {"name": "r²SCAN+U (U = 1.7 eV on Mn and 2.5 eV on Fe)", "program": "dft", "known_error": "On oxides and halides with a U in our tests, it told rightly whether a magnet has a net moment or is an antiferromagnet in 158 of 184, missed measured ordered moments by 0.3 μB on average, and gave an order to 10 of 11 that really have none. Its competing phases and elements may have used any of our builds. Put on one zero, their energies agreed within 0.13 meV per atom in nine of ten, but about one magnetic run in fifty ended in another state."}, "notes": ["The moments are spins alone, and a site's is that within a sphere whose radius is about 0.4 of its atom's shortest bond.", "Moments that are too large can reverse the polarisation's sign, as they do in iron."], "caution": "Some of these results are doubtful; see the notes after them.", "values": {"magnetic_order": "ferromagnetic", "kind_of_order_is_decided_in_this_method": true, "net_moment_μB_per_formula_unit": 7.45, "magnetisation_T": 0.76, "site_moments_μB": {"Mn": 2.84, "Fe": 3.59, "O": 0.05}, "spin_polarisation_at_fermi_level_percent": -21, "list_of_orders": [{"order": "parallel spins", "energy_meV_per_magnetic_atom": 0}, {"order": "spins opposed in 1/4 of the Fe–Mn pairs at 3.85 Å", "energy_meV_per_magnetic_atom": 37}, {"order": "spins opposed in 1/3 of the Fe–Mn pairs at 3.85 Å", "energy_meV_per_magnetic_atom": 39}, {"order": "spins opposed in 1/6 of the Fe–Mn pairs at 3.85 Å", "energy_meV_per_magnetic_atom": 57}, {"order": "Fe opposed to Mn (spins opposed in all of the Fe–Mn pairs at 3.85 Å)", "energy_meV_per_magnetic_atom": 156}]}, "structure": {"cell": {"a": 7.695}, "sites": [["Sr", "8c", 0.25, 0.25, 0.25], ["Mn", "4a", 0, 0, 0], ["Fe", "4b", 0.5, 0.5, 0.5], ["O", "24e", 0.2482, 0, 0]], "relaxed_in": "r²SCAN+U (U = 1.7 eV on Mn and 2.5 eV on Fe)", "starting_structure": "a calculated one from the Alexandria database"}, "ground_state": {"method": "r²SCAN+U", "program": "dft", "energy_above_hull_meV_per_atom": 26}, "notes_on_the_results": {"notes": ["By their coarse meshes of k-points, the list's energies can be several meV off.", "The polarisation is averaged over about 0.1 eV, and is negative since it favours the minority spin.", "The pairs that O bridges at over 140° are Fe–O–Mn at 3.85 Å (180°).", "This is the lowest state found from eight collinear starts. The list's distances and energies, per Mn or Fe atom, are from rougher runs with fewer k-points, on the structure relaxed from parallel spins. With the two compared states relaxed and with the full k-points, the best other state of short period (spins opposed in 1/3 of the pairs at 3.85 Å) lies 37 meV per Mn or Fe atom higher. An order that turns over less often, as with two layers up and two down, or unevenly, as with one spin in four, lies closer to parallel spins, at +33 meV per Mn or Fe atom with the full k-points, but isn't counted as the best other state. The list leaves out further states, from +93 up.", "The electrons with a U may settle in several states, and this is the lowest that a search found in this cell.", "It isn't a half-metal: the minority spin has a gap of 1.61 eV, but the Fermi level lies 0.17 eV below it.", "The crystal comes out as a metal with its U, which suits insulators: a U favours moments, and an order of charges or orbitals that would open a gap can be missed."]}}